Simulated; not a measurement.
{"series": "Responses to fields and strains: GaN with 3 X on cation sites and 1 anion vacancy, in a cell of 48 formula units, stress-free", "what_changes": "the element X", "about": "These values are gathered from the members' own records, and the series may have further members that aren't given here. A pair of members is compared in the methods that have both. The methods disagree on it if two put it in opposite orders, each by more than any stated margin, and it's otherwise too close to tell if one is within that margin. Signs are counted likewise. A percentage is null where the mean size is within the margin. Agreement between methods doesn't show that they're right.", "quantities": [{"quantity": "the wurtzite phase's static permittivity along c", "methods_and_checks": ["DFT, for one domain at 0 K, from structures that the learned potential PET-MAD proposed. Each functional has its own relaxations. Against measurements, the static permittivity of stress-free cells in r²SCAN+rVV10 had errors of +0 to +1% (2 values) in GaN."], "members": [{"member": "Mg", "r²SCAN+rVV10": 10.79, "r²SCAN": 10.82, "PBEsol": 11.54, "LDA": 11.06, "HSE06": 10.32}, {"member": "Ca", "r²SCAN+rVV10": 11.35, "r²SCAN": 11.37, "PBEsol": 12.11, "LDA": 11.69, "HSE06": 10.86}, {"member": "Zn", "r²SCAN+rVV10": 10.65, "r²SCAN": 10.69, "PBEsol": 11.39, "LDA": 10.91, "HSE06": 10.18}, {"member": "Be", "r²SCAN+rVV10": 10.53, "r²SCAN": 10.58, "PBEsol": 11.2, "LDA": 10.74, "HSE06": 10.15}], "agreement": {"margin": 0.05, "all methods": {"on_each_member's_sign": {"agree": 4, "disagree": 0}, "on_each_pair's_order": {"agree": 5, "disagree": 0, "too_close_to_tell": 1}}, "r²SCAN against r²SCAN+rVV10": {"on_each_member's_sign": {"agree": 4, "disagree": 0}, "on_each_pair's_order": {"agree": 6, "disagree": 0}, "mean_difference": 0.035, "mean_absolute_difference_as_percent_of_the_mean_size": 0.3, "mean_absolute_difference_in_changes_between_members_as_percent_of_their_mean_size": 3.8}, "PBEsol against r²SCAN+rVV10": {"on_each_member's_sign": {"agree": 4, "disagree": 0}, "on_each_pair's_order": {"agree": 6, "disagree": 0}, "mean_difference": 0.73, "mean_absolute_difference_as_percent_of_the_mean_size": 6.7, "mean_absolute_difference_in_changes_between_members_as_percent_of_their_mean_size": 10.8}, "LDA against r²SCAN+rVV10": {"on_each_member's_sign": {"agree": 4, "disagree": 0}, "on_each_pair's_order": {"agree": 6, "disagree": 0}, "mean_difference": 0.27, "mean_absolute_difference_as_percent_of_the_mean_size": 2.5, "mean_absolute_difference_in_changes_between_members_as_percent_of_their_mean_size": 15.4}, "HSE06 against r²SCAN+rVV10": {"on_each_member's_sign": {"agree": 4, "disagree": 0}, "on_each_pair's_order": {"agree": 5, "disagree": 0, "too_close_to_tell": 1}, "mean_difference": -0.452, "mean_absolute_difference_as_percent_of_the_mean_size": 4.2, "mean_absolute_difference_in_changes_between_members_as_percent_of_their_mean_size": 12.7}}}, {"quantity": "the wurtzite phase's e33, in C/m²", "methods_and_checks": ["DFT, for one domain at 0 K, from structures that the learned potential PET-MAD proposed. Each functional has its own relaxations. This quantity wasn't checked against measurements in GaN."], "members": [{"member": "Mg", "r²SCAN+rVV10": 0.86, "r²SCAN": 0.8, "PBEsol": 0.82, "LDA": 0.88, "HSE06": 0.84}, {"member": "Ca", "r²SCAN+rVV10": 1.08, "r²SCAN": 0.99, "PBEsol": 1.03, "LDA": 1.11, "HSE06": 1.03}, {"member": "Zn", "r²SCAN+rVV10": 0.82, "r²SCAN": 0.76, "PBEsol": 0.78, "LDA": 0.84, "HSE06": 0.78}, {"member": "Be", "r²SCAN+rVV10": 0.79, "r²SCAN": 0.73, "PBEsol": 0.76, "LDA": 0.82, "HSE06": 0.76}], "agreement": {"margin": 0.015, "all methods": {"on_each_member's_sign": {"agree": 4, "disagree": 0}, "on_each_pair's_order": {"agree": 6, "disagree": 0}}, "r²SCAN against r²SCAN+rVV10": {"on_each_member's_sign": {"agree": 4, "disagree": 0}, "on_each_pair's_order": {"agree": 6, "disagree": 0}, "mean_difference": -0.0675, "mean_absolute_difference_as_percent_of_the_mean_size": 7.6, "mean_absolute_difference_in_changes_between_members_as_percent_of_their_mean_size": 9.9}, "PBEsol against r²SCAN+rVV10": {"on_each_member's_sign": {"agree": 4, "disagree": 0}, "on_each_pair's_order": {"agree": 6, "disagree": 0}, "mean_difference": -0.04, "mean_absolute_difference_as_percent_of_the_mean_size": 4.5, "mean_absolute_difference_in_changes_between_members_as_percent_of_their_mean_size": 6.6}, "LDA against r²SCAN+rVV10": {"on_each_member's_sign": {"agree": 4, "disagree": 0}, "on_each_pair's_order": {"agree": 6, "disagree": 0}, "mean_difference": 0.025, "mean_absolute_difference_as_percent_of_the_mean_size": 2.8, "mean_absolute_difference_in_changes_between_members_as_percent_of_their_mean_size": 4.4}, "HSE06 against r²SCAN+rVV10": {"on_each_member's_sign": {"agree": 4, "disagree": 0}, "on_each_pair's_order": {"agree": 6, "disagree": 0}, "mean_difference": -0.035, "mean_absolute_difference_as_percent_of_the_mean_size": 3.9, "mean_absolute_difference_in_changes_between_members_as_percent_of_their_mean_size": 11.0}}}, {"quantity": "the wurtzite phase's d33 with its plane clamped, in pm/V", "methods_and_checks": ["DFT, for one domain at 0 K, from structures that the learned potential PET-MAD proposed. Each functional has its own relaxations. This quantity wasn't checked against measurements in GaN."], "members": [{"member": "Mg", "r²SCAN+rVV10": 2.36, "r²SCAN": 2.22, "PBEsol": 2.38, "LDA": 2.39, "HSE06": 2.29}, {"member": "Ca", "r²SCAN+rVV10": 3.25, "r²SCAN": 3.0, "PBEsol": 3.28, "LDA": 3.31, "HSE06": 3.1}, {"member": "Zn", "r²SCAN+rVV10": 2.2, "r²SCAN": 2.05, "PBEsol": 2.22, "LDA": 2.24, "HSE06": 2.11}, {"member": "Be", "r²SCAN+rVV10": 2.07, "r²SCAN": 1.92, "PBEsol": 2.1, "LDA": 2.12, "HSE06": 2.0}], "agreement": {"margin": 0.05, "all methods": {"on_each_member's_sign": {"agree": 4, "disagree": 0}, "on_each_pair's_order": {"agree": 6, "disagree": 0}}, "r²SCAN against r²SCAN+rVV10": {"on_each_member's_sign": {"agree": 4, "disagree": 0}, "on_each_pair's_order": {"agree": 6, "disagree": 0}, "mean_difference": -0.172, "mean_absolute_difference_as_percent_of_the_mean_size": 7.0, "mean_absolute_difference_in_changes_between_members_as_percent_of_their_mean_size": 8.9}, "PBEsol against r²SCAN+rVV10": {"on_each_member's_sign": {"agree": 4, "disagree": 0}, "on_each_pair's_order": {"agree": 6, "disagree": 0}, "mean_difference": 0.025, "mean_absolute_difference_as_percent_of_the_mean_size": 1.0, "mean_absolute_difference_in_changes_between_members_as_percent_of_their_mean_size": 1.1}, "LDA against r²SCAN+rVV10": {"on_each_member's_sign": {"agree": 4, "disagree": 0}, "on_each_pair's_order": {"agree": 6, "disagree": 0}, "mean_difference": 0.045, "mean_absolute_difference_as_percent_of_the_mean_size": 1.8, "mean_absolute_difference_in_changes_between_members_as_percent_of_their_mean_size": 2.7}, "HSE06 against r²SCAN+rVV10": {"on_each_member's_sign": {"agree": 4, "disagree": 0}, "on_each_pair's_order": {"agree": 6, "disagree": 0}, "mean_difference": -0.095, "mean_absolute_difference_as_percent_of_the_mean_size": 3.8, "mean_absolute_difference_in_changes_between_members_as_percent_of_their_mean_size": 7.0}}}, {"quantity": "the wurtzite phase's thickness coupling kt², in %", "methods_and_checks": ["DFT, for one domain at 0 K, from structures that the learned potential PET-MAD proposed. Each functional has its own relaxations. This quantity wasn't checked against measurements in GaN."], "members": [{"member": "Mg", "r²SCAN+rVV10": 2.1, "r²SCAN": 1.8, "PBEsol": 1.9, "LDA": 2.1, "HSE06": 2.1}, {"member": "Ca", "r²SCAN+rVV10": 3.4, "r²SCAN": 2.9, "PBEsol": 3.1, "LDA": 3.4, "HSE06": 3.2}, {"member": "Zn", "r²SCAN+rVV10": 1.9, "r²SCAN": 1.6, "PBEsol": 1.7, "LDA": 1.9, "HSE06": 1.8}, {"member": "Be", "r²SCAN+rVV10": 1.7, "r²SCAN": 1.5, "PBEsol": 1.6, "LDA": 1.8, "HSE06": 1.7}], "agreement": {"margin": 0.15, "all methods": {"on_each_member's_sign": {"agree": 4, "disagree": 0}, "on_each_pair's_order": {"agree": 5, "disagree": 0, "too_close_to_tell": 1}}, "r²SCAN against r²SCAN+rVV10": {"on_each_member's_sign": {"agree": 4, "disagree": 0}, "on_each_pair's_order": {"agree": 5, "disagree": 0, "too_close_to_tell": 1}, "mean_difference": -0.325, "mean_absolute_difference_as_percent_of_the_mean_size": 14.3, "mean_absolute_difference_in_changes_between_members_as_percent_of_their_mean_size": 17.0}, "PBEsol against r²SCAN+rVV10": {"on_each_member's_sign": {"agree": 4, "disagree": 0}, "on_each_pair's_order": {"agree": 5, "disagree": 0, "too_close_to_tell": 1}, "mean_difference": -0.2, "mean_absolute_difference_as_percent_of_the_mean_size": 8.8, "mean_absolute_difference_in_changes_between_members_as_percent_of_their_mean_size": 11.3}, "LDA against r²SCAN+rVV10": {"on_each_member's_sign": {"agree": 4, "disagree": 0}, "on_each_pair's_order": {"agree": 5, "disagree": 0, "too_close_to_tell": 1}, "mean_difference": 0.025, "mean_absolute_difference_as_percent_of_the_mean_size": 1.1, "mean_absolute_difference_in_changes_between_members_as_percent_of_their_mean_size": 5.7}, "HSE06 against r²SCAN+rVV10": {"on_each_member's_sign": {"agree": 4, "disagree": 0}, "on_each_pair's_order": {"agree": 5, "disagree": 0, "too_close_to_tell": 1}, "mean_difference": -0.075, "mean_absolute_difference_as_percent_of_the_mean_size": 3.3, "mean_absolute_difference_in_changes_between_members_as_percent_of_their_mean_size": 13.2}}}, {"quantity": "the wurtzite phase's C33, in GPa", "methods_and_checks": ["DFT, for one domain at 0 K, from structures that the learned potential PET-MAD proposed. Each functional has its own relaxations. Against measurements, the stiffness of stress-free cells in r²SCAN+rVV10 had errors of −2 to +5% (5 values) in GaN."], "members": [{"member": "Mg", "r²SCAN+rVV10": 366.0, "r²SCAN": 362.0, "PBEsol": 345.0, "LDA": 369.0, "HSE06": 364.0}, {"member": "Ca", "r²SCAN+rVV10": 332.0, "r²SCAN": 329.0, "PBEsol": 314.0, "LDA": 336.0, "HSE06": 331.0}, {"member": "Zn", "r²SCAN+rVV10": 373.0, "r²SCAN": 369.0, "PBEsol": 352.0, "LDA": 378.0, "HSE06": 372.0}, {"member": "Be", "r²SCAN+rVV10": 383.0, "r²SCAN": 379.0, "PBEsol": 362.0, "LDA": 387.0, "HSE06": 382.0}], "agreement": {"margin": 1.5, "all methods": {"on_each_member's_sign": {"agree": 4, "disagree": 0}, "on_each_pair's_order": {"agree": 6, "disagree": 0}}, "r²SCAN against r²SCAN+rVV10": {"on_each_member's_sign": {"agree": 4, "disagree": 0}, "on_each_pair's_order": {"agree": 6, "disagree": 0}, "mean_difference": -3.75, "mean_absolute_difference_as_percent_of_the_mean_size": 1.0, "mean_absolute_difference_in_changes_between_members_as_percent_of_their_mean_size": 1.9}, "PBEsol against r²SCAN+rVV10": {"on_each_member's_sign": {"agree": 4, "disagree": 0}, "on_each_pair's_order": {"agree": 6, "disagree": 0}, "mean_difference": -20.2, "mean_absolute_difference_as_percent_of_the_mean_size": 5.6, "mean_absolute_difference_in_changes_between_members_as_percent_of_their_mean_size": 5.6}, "LDA against r²SCAN+rVV10": {"on_each_member's_sign": {"agree": 4, "disagree": 0}, "on_each_pair's_order": {"agree": 6, "disagree": 0}, "mean_difference": 4.0, "mean_absolute_difference_as_percent_of_the_mean_size": 1.1, "mean_absolute_difference_in_changes_between_members_as_percent_of_their_mean_size": 3.8}, "HSE06 against r²SCAN+rVV10": {"on_each_member's_sign": {"agree": 4, "disagree": 0}, "on_each_pair's_order": {"agree": 6, "disagree": 0}, "mean_difference": -1.25, "mean_absolute_difference_as_percent_of_the_mean_size": 0.3, "mean_absolute_difference_in_changes_between_members_as_percent_of_their_mean_size": 1.9}}}]}